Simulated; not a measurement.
{"formula": "Mg3AgZn", "space_group": "Pmmn", "property": "plasma frequency and Fermi velocity", "method": {"name": "r²SCAN", "program": "The DFT code and BoltzTraP2 26.3.1", "known_error": "In our tests on 28 metals, its plasma frequencies missed the measured ones by 13% in the median and were mostly too high, most of all in the magnets Fe and FeSn, at 1.7 and 2.6 times the measured."}, "notes": ["BoltzTraP2 interpolated the bands from 3267 irreducible k-points. The sums over the Fermi surface are at 300 K, without spin–orbit coupling. The plasma frequency is Drude's, unscreened. All electrons are taken to have one mean free path λ, which isn't calculated. Correlations that make electrons heavier are left out."], "structure": {"origin_choice": 2, "cell": {"a": 4.485, "b": 7.855, "c": 5.55}, "sites": [["Mg", "2a", 0.25, 0.25, 0.2469], ["Mg", "4e", 0.25, 0.0573, 0.7523], ["Ag", "2b", 0.25, 0.75, 0.4833], ["Zn", "2b", 0.25, 0.75, 0.0215]], "relaxed_in": "r²SCAN", "starting_structure": "a calculated one from the Alexandria database"}, "values": {"plasma_frequency_eV": 6.75, "rms_fermi_velocity_1e5_m_per_s": 10.4, "resistivity_times_mean_free_path_1e-16_ohm_m2": 11.9, "lowest_plasma_frequency_eV": 6.18, "highest_plasma_frequency_eV": 7.6, "resistivity_times_mean_free_path_along_best_axis_1e-16_ohm_m2": 9.55, "resistivity_times_mean_free_path_along_worst_axis_1e-16_ohm_m2": 13.9}, "ground_state": {"method": "r²SCAN", "program": "dft", "energy_above_hull_meV_per_atom": 55, "magnetic_order": "none"}, "notes_on_the_results": {"notes": ["The plasma frequency is 7.60 eV along a, 6.39 along c and 6.18 along b, with a root mean square of 6.75. On their own k-mesh, these sums have 0.32 states per eV and atom at the Fermi level.", "The resistivity times λ is 9.55 × 10⁻¹⁶ Ω m² along a, 13.2 along c and 13.9 along b, with a harmonic mean of 11.9."]}, "run_times": {"this_property": ["r²SCAN single point with band energies, 11 runs (10 atoms, 224 k-points): from 10 s (bands at 80 k-points) to 48 s (bands at 1,089 k-points) on 16 vCPUs (Intel Xeon), summing to 3.9 min.", "BoltzTraP2, band interpolation and Boltzmann transport, 4 runs (10 atoms, 7 bands): from 12 s (80 irreducible k-points) to 16 s (1,221 irreducible k-points) on 4 vCPUs (AMD EPYC), summing to 54 s.", "BoltzTraP2, band interpolation and Boltzmann transport (10 atoms, 7 bands, 3,267 irreducible k-points): 43 s on 32 vCPUs (AMD EPYC).", "Together these used 89 vCPU-minutes."]}}